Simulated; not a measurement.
{"formula": "Ba3Pd2Sb4", "space_group": "C2/m", "property": "orbital make-up of the electronic states", "method": {"name": "r²SCAN+rVV10, with Löwdin's projections of the states", "program": "our DFT code", "known_error": "In our tests on 61 crystals, our DFT code and VASP agreed within 0.05 eV on a centre and 1 point on a share nine times in ten, but another choice of orbitals often changes a share by 10 to 60% of itself, and typically moves a centre by 0.1 eV, or by 0.3 for an early metal's d and 0.7 for a metal's p."}, "notes": ["Our DFT code projects the states on free atoms' orbitals, made orthogonal by Löwdin's method, and our own script averages over energy, so counts and shares are approximate.", "A shell's centre is the mean energy of the middle 80% of its filled states, over all its element's atoms, and its marks are the means around their 10% and 90% points. Its count includes its share of the bonds, so a formally empty shell has one too.", "Energies are from the Fermi level, and states are counted down to −12 eV, or −17 for Ba 5p, Sb 5s and Sb 5p. A shell may have gaps between its marks, so its centre is a mean and needn't be a level. Weight in a distant band can pull a mark far out, and the centre too.", "Densities of states are of both spins, and are converged to about 5%, except beside narrow peaks and in dips. Those at the Fermi level are averaged over about 0.1 eV, so beside a steep edge they take in its tail.", "The rest of the states lies in shells that aren't named, such as most elements' outer s, or in no orbital, as between the atoms. Most metals' empty p shells aren't projected on, so their neighbours' counts and shares take in part of that weight.", "The empty d shell of Ba is projected on for the shares, and not for the counts.", "The d shell of Ba is wide enough to take in part of the neighbours' states, so its weight at the Fermi level can be too high.", "These states are calculated without spin–orbit coupling, which would split Ba 5p and Sb 5p."], "structure": {"cell": {"a": 12.696, "b": 4.796, "c": 9.499, "beta": 109.98}, "sites": [["Ba", "2a", 0, 0, 0], ["Ba", "4i", 0.3883, 0, 0.3237], ["Pd", "4i", 0.3125, 0, 0.6601], ["Sb", "4i", 0.1249, 0, 0.4007], ["Sb", "4i", 0.2806, 0, 0.9235]], "relaxed_in": "r²SCAN+rVV10", "starting_structure": "a calculated one from the Alexandria database"}, "values": {"filled_shells": {"Ba 5p": {"electrons_per_atom": 6.0, "centre_eV": -13.8, "lower_mark_eV": -14.2, "upper_mark_eV": -13.2}, "Pd 4d": {"electrons_per_atom": 9.4, "centre_eV": -3.1, "lower_mark_eV": -4.2, "upper_mark_eV": -1.5}, "Sb 5s": {"electrons_per_atom": 1.7, "centre_eV": -9.34, "lower_mark_eV": -10.7, "upper_mark_eV": -5.4}, "Sb 5p": {"electrons_per_atom": 4.0, "centre_eV": -2.58, "lower_mark_eV": -5.0, "upper_mark_eV": -0.6}}, "states_at_the_fermi_level_per_eV_per_atom": 0.39, "mean_states_per_eV_per_atom_in_ranges_from_the_fermi_level": {"−1.5 to 0 eV": 0.59, "−0.3 to 0 eV": 0.45, "0 to 0.3 eV": 0.37, "0 to 1.5 eV": 0.43}, "shares_at_the_fermi_level_percent": {"Sb 5p": 50, "Ba 5d": 25, "Pd 4d": 17, "Sb 5s": 2, "the rest": 6}, "states_at_the_fermi_level_per_eV_per_atom_of_its_element": {"Ba 5d": 0.3, "Pd 4d": 0.3, "Sb 5s": 0.019, "Sb 5p": 0.44}}, "ground_state": {"method": "r²SCAN+rVV10", "program": "our DFT code", "energy_above_hull_meV_per_atom": 60, "magnetic_order": "none"}, "notes_on_the_results": {"notes": ["Within 1.5 eV of the Fermi level the density of states, per eV and atom and averaged over about 0.1 eV, is highest (0.82) at −1.35 eV. Within 1.5 eV of the Fermi level it is lowest (0.32) at +0.60 eV.", "The remaining notes are on the crystal's structure and ground state.", "Another structure of this formula, one from Alexandria in space group C2/m too but with its atoms arranged differently, lies 47 meV per atom below the crystal."]}, "run_times": {"this_property": ["Our DFT code, r²SCAN+rVV10 single point with density of states, 2 runs (9 atoms, 256 k-points, 1,800-point k-mesh for the density of states): 1.7 to 1.9 min each on 16 vCPUs (Intel Xeon).", "Of these, the runs added for the analysis of the shells (methods run: r²SCAN+rVV10) used 30 vCPU-minutes.", "Of these, the runs added for the analysis of the Fermi level (methods run: r²SCAN+rVV10) used 27 vCPU-minutes.", "A calculation may also rest on runs that weren't added for it."]}}